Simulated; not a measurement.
{"formula": "WMoS4", "space_group": "Amm2", "property": "band gap", "method": {"name": "HSE06, without phonons or spin–orbit coupling, but for the values that name the coupling", "program": "dft", "known_error": "In our tests on 150 semiconductors to which it gave 1 to 4 eV, HSE06 missed the measured gap by 0.3 eV on average, and was up to about 1 eV too narrow in ionic ones."}, "notes": ["HSE06's band edges were sought on its k-mesh, at points where the ground state's bands lie at or near their edges, and where its own levels pointed to a narrower gap. So a place that symmetry doesn't fix is usually taken from those bands, and is only rough.", "The change that spin–orbit coupling makes to the gap is from HSE06 made self-consistent with it.", "Coordinates of k are in the reciprocal axes of the conventional cell."], "caution": "The crystal's structure or ground state is in some doubt; see the notes after the results.", "structure": {"cell": {"a": 3.179, "b": 12.642, "c": 5.488}, "sites": [["W", "2a", 0, 0, 0], ["Mo", "2b", 0.5, 0, 0.4978], ["S", "4d", 0, 0.1233, 0.3319], ["S", "4e", 0.5, 0.1231, 0.8329]], "relaxed_in": "r²SCAN+rVV10", "starting_structure": "a calculated one from the Open Quantum Materials Database"}, "values": {"band_gap_eV": 1.53, "gap_type": "indirect", "valence_top_at": "zone-boundary point k = (0, 1, 0)", "conduction_bottom_at": "near k = (0.33, 0, 0)", "least_direct_gap_eV": 2.14, "least_direct_gap_at": "near k = (0.33, 0, 0)", "band_gap_with_spin_orbit_eV": 1.5, "least_direct_gap_with_spin_orbit_eV": 1.95}, "measured": ["Measured on MoWS4 (alloy, P63/mmc): band gap 1.4 eV (photoluminescence at ambient conditions).", "Measured on Mo0.5W0.5S2 (alloy, P63/mmc): smallest direct gap 1.86 eV (300 K, A exciton transition energy, exciton binding not added).", "Measured on MoWS4 (alloy, P63/mmc): smallest direct gap 1.92 eV (80 K, reflectance).", "Measured on MoWS4 (alloy, P63/mmc): smallest direct gap 1.85 eV (photoluminescence)."], "ground_state": {"method": "r²SCAN+rVV10", "program": "dft", "energy_above_hull_meV_per_atom": 3, "band_gap_eV": 1.11, "band_gap_with_spin_orbit_eV": 1.07, "magnetic_order": "none"}, "notes_on_the_results": {"notes": ["The remaining notes are on the crystal's structure and ground state.", "The crystal's relaxation moved far from the starting structure."]}, "run_times": {"this_property": ["HSE06 single point with band energies, 2 runs (6 atoms): 9 s (32 k-points, bands at 2 k-points) and 15 s (150 k-points, bands at 5 k-points) on 16 vCPUs (AMD EPYC).", "HSE06+SOC single point with band energies (6 atoms, 32 k-points, bands at 2 k-points): 45 s on 16 vCPUs (AMD EPYC).", "Together these used 18 vCPU-minutes."]}}